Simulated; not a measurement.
{"formula": "RbLi2BN2", "space_group": "I4/mmm", "property": "band gap", "method": {"name": "HSE06, without phonons or spin–orbit coupling, but for the values that name the coupling", "program": "dft", "known_error": "In our tests on crystals other than halides to which it gave 4 to 6 eV, HSE06 missed 14 measured band gaps by 0.4 eV on average, nearly always too narrow, and 28 edges of absorption by as much, either way."}, "notes": ["Coordinates of k are in the reciprocal axes of the conventional cell."], "values": {"band_gap_eV": 4.45, "gap_type": "indirect", "valence_top_at": "zone-boundary point k = (0, 0, 1)", "conduction_bottom_at": "Γ", "least_direct_gap_eV": 4.88, "least_direct_gap_at": "zone-boundary point k = (0, 0, 1)", "band_gap_with_spin_orbit_eV": 4.45}, "structure": {"cell": {"a": 4.06, "c": 9.078}, "sites": [["Rb", "2a", 0, 0, 0], ["Li", "4d", 0, 0.5, 0.25], ["B", "2b", 0, 0, 0.5], ["N", "4e", 0, 0, 0.3521]], "relaxed_in": "r²SCAN", "starting_structure": "a calculated one from the Alexandria database"}, "ground_state": {"method": "r²SCAN", "program": "dft", "energy_above_hull_meV_per_atom": 4, "band_gap_eV": 3.85, "magnetic_order": "none"}, "notes_on_the_results": {"notes": ["Spin–orbit coupling doesn't change the gap in r²SCAN on this structure, and so is taken not to change HSE06's."]}, "run_times": {"this_property": ["HSE06 single point with band energies (6 atoms, 75 k-points, bands at 1 k-point): 2 s on 16 vCPUs (AMD EPYC).", "r²SCAN+SOC single point with band energies (6 atoms, 128 k-points, with a search for the band edges over many further k-points): 8 s on 16 vCPUs (Intel Xeon).", "Together these used 2.7 vCPU-minutes.", "Of these, the runs added for a study of the band edges with spin–orbit coupling (methods run: r²SCAN+SOC) used 2.1 vCPU-minutes.", "A calculation may also rest on runs that weren't added for it."]}}